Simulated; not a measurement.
{"title": "Diffusion of Nb through ScAl, by Al vacancies", "series": ["Guests in ScAl, on the Al site", "Nb in intermetallic compounds, on a host atom's site"], "method": "Plane-wave PAW DFT in our DFT code, in a neutral periodic cell of the ideal crystal, of fixed size, at 0 K, with no zero-point energy or spin–orbit coupling. The learned potential PET-OMat-S 1.0 proposed starting structures, and gives none of the values. r²SCAN relaxed them with quicker settings: a 2×2×2 k-mesh, a smearing of 0.2 eV, coarser grids, larger cores for a host's late metals, and plane waves that fade out around 390 eV. r²SCAN's energies are single points at those structures, on a 5×5×5 mesh (interpolated from a coarser one) with that cutoff at 390 eV and a search for lower electronic and magnetic states, and are extrapolated from a smearing of 0.1 eV to none. PBEsol, RPBE and optB86b-vdW gave single points on the coarse mesh, with spin only where r²SCAN has moments and with those structures stretched to each one's own lattice, and take r²SCAN's correction for the mesh.", "search": "The potential found 13 forms and tried 76 paths between them. r²SCAN then made 13 relaxations, screened the saddles that could matter by single points, and made 5 climbing-image elastic bands, from bent starts. No saddle's vibrations were calculated. The search allows one vacancy, within 6.1 Å of the guest, and at most one host atom on a wrong site, so it leaves out clusters of vacancies. This is diffusion through the perfect lattice, while in a real film grain boundaries are often much faster.", "definitions": "The migration barrier is the highest saddle of the lowest path found on which the guest can travel without end, over the defect's lowest form. The pair has to travel as a whole, so the vacancy must also get round the guest, or leave it and come back. A binding energy is positive where the two attract. The activation energies are the highest saddle over the lone guest on its site, with and without the cost of making the vacancy, and hold at low temperature while few guests are paired. But where a vacancy costs less than the binding energy, most guests on these sites are paired in equilibrium, so the one with equilibrium vacancies counts from the pair, and equals the migration barrier. Clusters aren't allowed for. A guest that prefers another sort of site has to pay that difference too. A removed host atom goes to a reservoir at either of two limits. Each is where the host meets that pure element (hexagonal close-packed Sc; face-centred cubic Al) or, if that comes first, where the other element's vacancies cost nothing. Each method has its own limits, which are named as in r²SCAN. These are outer bounds, which ignore antisites, the host's other compounds and any that the guest would form. A relaxation volume is by how much the defect would swell a free crystal, and directions are on the conventional cell's three axes.", "known_errors": "Against measurements, the main method's activation energies with equilibrium vacancies, taken at a pure element's chemical potential or midway between the two and not at these records' narrower limits, were 51% off on average (2.25 eV, and at worst 101% too high, for Mo in MoSi₂) for 10 cases in TiC, ZrC, NbC, NiAl, MoSi₂, TiSi₂, CoSi₂ and TiN, and 9 were too high. That misses our mark for the values. The other functionals erred alike. The cell's size and the search's limits explain a part. The rest, which wasn't tested, is probably that real samples are off stoichiometry, and diffuse by clusters of defects or along boundaries. So diffusion in a real film may be many decades faster. The barrier wasn't checked apart from the other terms. In tests, a final mesh 1.6 times as dense moved 9 barriers by 0.01 eV on average (0.4% of their size, and 0.03 eV at most), and 21 vacancies' formation energies by 0.03 eV on average (1.4% of their size, and 0.13 eV at most). Cells of twice the size moved 14 barriers by 0.09 eV on average (3.0% of their size, and 0.39 eV at most), and 12 vacancies' formation energies by 0.07 eV on average (2.3% of their size, and 0.29 eV at most). VASP in our DFT code's place moved 7 barriers by 0.01 eV on average (0.3% of their size, and 0.02 eV at most), and 4 vacancies' formation energies by 0.01 eV on average (0.3% of their size, and 0.02 eV at most). The search can miss a lower path or form. Of 53 routes that a test searched again, twice as hard and with other potentials, 4 ended with a saddle or a resting form over 0.1 eV lower, and 2 with one that much higher, by up to 23% of the barrier. Binding energies are less sure in proportion. The denser mesh moved 7 of them by 0.03 eV on average (9% of their size, and 0.06 eV at most), and the larger cells moved 10 by 0.04 eV (10%, and 0.14 eV at most).", "doubts": ["Some of these results are doubtful; see the notes after them."], "host": {"name": "ScAl", "structure": "CsCl type", "space_group": "Pm-3m (221)", "r²SCAN lattice constants, Å": [3.371, 3.371, 3.371], "r²SCAN bulk modulus, GPa": 81, "supercell": "108 sites, at least 14.3 Å from their images", "formation energy, eV per atom": {"r²SCAN": -0.49, "PBEsol": -0.47, "RPBE": -0.43, "optB86b-vdW": -0.48}, "r²SCAN mean Bader charges, e": {"Sc": 1.28, "Al": -1.28}, "r²SCAN chemical potentials, in eV from the pure elements'": {"Sc-rich": {"Sc": 0.0, "Al": -0.98}, "Al-rich": {"Sc": -0.98, "Al": 0.0}}}, "values": {"migration barrier, eV": {"r²SCAN": 2.93, "PBEsol": 2.75, "RPBE": 2.58, "optB86b-vdW": 2.64}, "vacancy's formation energy, eV": {"against pure Al": {"r²SCAN": 1.44, "PBEsol": 1.51, "RPBE": 1.24, "optB86b-vdW": 1.44}, "Sc-rich": {"r²SCAN": 0.45, "PBEsol": 0.58, "RPBE": 0.38, "optB86b-vdW": 0.49}, "Al-rich": {"r²SCAN": 1.44, "PBEsol": 1.51, "RPBE": 1.24, "optB86b-vdW": 1.44}}, "activation energy with equilibrium vacancies, eV": {"Sc-rich": {"r²SCAN": 3.53, "PBEsol": 3.48, "RPBE": 3.08, "optB86b-vdW": 3.28}, "Al-rich": {"r²SCAN": 4.52, "PBEsol": 4.41, "RPBE": 3.95, "optB86b-vdW": 4.23}}, "binding energy of the lowest pair, eV": {"r²SCAN": -0.15, "PBEsol": -0.15, "RPBE": -0.13, "optB86b-vdW": -0.15}, "activation energy at a fixed concentration of vacancies, eV": {"r²SCAN": 3.08, "PBEsol": 2.9, "RPBE": 2.71, "optB86b-vdW": 2.79}, "r²SCAN binding energy of a pair 5.84 Å apart, eV": -0.15, "the path's highest hop that moves the guest": {"in which": "the guest moves 2.82 Å", "its top over the lowest pair, eV": {"r²SCAN": 2.34, "PBEsol": 2.17, "RPBE": 2.1, "optB86b-vdW": 2.12}}, "directions": "That barrier is for travel in all three dimensions.", "agreement": "r²SCAN, PBEsol, RPBE and optB86b-vdW put the migration barrier from 2.58 to 2.93 eV, a spread of 12% of r²SCAN's value."}, "rates": {"about": "Each is log₁₀ of a rate in s⁻¹, as ν exp(−E/kT) with that functional's energy. ν is 6.6 THz, the frequency in a sine-shaped well of the limiting hop's r²SCAN height, length and mass. That leaves out the entropy and the number of equivalent hops, which can add two or more decades, and an error of 0.1 eV is 0.75 decades at 400 °C.", "one pair's passages over the highest saddle": {"100 °C": {"r²SCAN": -26.7, "PBEsol": -24.3, "RPBE": -22.0, "optB86b-vdW": -22.9}, "400 °C": {"r²SCAN": -9.1, "PBEsol": -7.7, "RPBE": -6.5, "optB86b-vdW": -7.0}, "800 °C": {"r²SCAN": -0.9, "PBEsol": -0.1, "RPBE": 0.7, "optB86b-vdW": 0.4}}}, "the lowest form, in r²SCAN": {"form": "The guest is on a site of Al, 0.0 Å from its centre. Empty site: Al (5.8 Å from the guest).", "guest's nearest atoms' distances, Å": {"Sc": [2.92, 2.92, 2.93, 2.93, 2.93, 2.93, 2.95, 3.06], "Al": [3.24, 3.24, 3.24, 3.25, 3.25, 3.25]}, "guest's Bader charge, e": -0.98, "guest's Bader volume, Å³": 25.8, "guest's moment, μB": 0.0, "relaxation volume, Å³": 3.3, "atoms around the guest (x y z from it, Å)": "Sc 1.69 -1.69 -1.68; Sc 1.69 1.69 1.69; Sc -1.69 -1.69 1.69; Sc -1.69 1.69 1.70; Sc 1.70 1.69 -1.69; Sc -1.69 -1.70 -1.69; Sc -1.70 1.70 -1.70; Sc 1.77 -1.76 1.77; Al -3.24 0.00 0.00; Al 0.00 3.24 0.00; Al 0.00 0.00 -3.24; Al 0.02 -3.25 0.02; Al 3.25 -0.02 0.02; Al 0.02 -0.02 3.25"}, "the highest saddle, in r²SCAN": {"on a hop in which": "an atom of Al moves 3.41 Å", "that atom's nearest atoms' distances, Å": {"Sc": [2.63, 2.63, 2.7, 2.7], "Al": [3.4]}, "guest's nearest atoms' distances, Å": {"Sc": [2.87, 2.87, 2.95, 2.95, 2.95, 2.96, 3.0, 3.0], "Al": [3.0, 3.13, 3.26, 3.34, 3.34, 3.64]}, "guest's Bader charge, e": -1.1, "guest's Bader volume, Å³": 26.9, "guest's moment, μB": 0.0, "relaxation volume, Å³": 14.0, "atoms around the guest (x y z from it, Å)": "Sc 1.59 1.61 1.77; Sc 1.59 1.61 -1.77; Sc -1.85 1.64 1.62; Sc -1.85 1.64 -1.62; Sc -1.53 -1.96 1.60; Sc -1.53 -1.96 -1.60; Al 2.99 -0.11 0.00; Sc 1.59 -1.55 2.02; Sc 1.59 -1.55 -2.02; Al -0.05 3.13 0.00; Al -3.24 -0.28 0.00; Al -0.29 0.01 3.33; Al -0.29 0.01 -3.33"}, "path": {"about": "Energies here are r²SCAN's with the quicker settings, over form A, which is the lowest with the final ones. These hops can be repeated without end, and each round advances the guest by 1.95 Å along [1 1 1] on average.", "forms": {"A": {"energy, eV": 0.0, "form": "The guest is on a site of Al, 0.0 Å from its centre. Empty site: Al (5.8 Å from the guest)."}, "B": {"energy, eV": 0.04, "form": "The guest is on a site of Al, 0.01 Å from its centre. Empty site: Al (4.8 Å from the guest)."}, "C": {"energy, eV": 0.38, "form": "The guest is on a site of Al, 0.14 Å from its centre. Empty site: Al (3.5 Å from the guest)."}, "D": {"energy, eV": 0.81, "form": "The guest is on a site of Al, 0.03 Å from its centre. Empty or shared sites: Sc (2.9 Å from the guest), Al (3.4 Å from the guest). An atom of Sc (3.0 Å from the guest) stands on a site of Al. An atom of Al (3.0 Å from the guest) lies off the sites, 2.8 Å from an atom of Sc."}, "E": {"energy, eV": 1.61, "form": "The guest is on a site of Sc, 0.15 Å from its centre. Empty or shared site: Al (2.8 Å from the guest). An atom of Sc (2.9 Å from the guest) stands on a site of Al."}}, "hops": [{"from": "A", "to": "B", "in which": "an atom of Al moves 3.39 Å", "top, eV": 2.7}, {"from": "B", "to": "C", "in which": "an atom of Al moves 3.41 Å", "top, eV": 2.9}, {"from": "C", "to": "D", "in which": "an atom of Sc moves 2.14 Å", "top, eV": 1.03}, {"from": "D", "to": "E", "in which": "the guest moves 2.82 Å", "top, eV": 2.27}, {"from": "E", "to": "E", "in which": "an atom of Sc moves 3.54 Å", "top, eV": 2.7}, {"from": "E", "to": "D", "in which": "the guest moves 2.82 Å", "top, eV": 2.27}, {"from": "D", "to": "C", "in which": "an atom of Sc moves 2.14 Å", "top, eV": 1.03}, {"from": "C", "to": "B", "in which": "an atom of Al moves 3.41 Å", "top, eV": 2.9}, {"from": "B", "to": "A", "in which": "an atom of Al moves 3.39 Å", "top, eV": 2.7}]}, "notes_on_the_results": {"doubts": ["With the highest saddle the whole cell distorts (its far half by 0.11 Å), so that energy may depend much on the cell's size.", "A host atom's hop limits the path, and atoms can take wrong sites well under its top. Cycles with two host atoms on wrong sites weren't tried, so the barrier is an upper bound."]}, "run_times": ["r²SCAN relaxation of the perfect supercell, in our DFT code (108 atoms): 83 s on 16 vCPUs (AMD EPYC).", "r²SCAN single points at the full cutoff, on the fine mesh with a search for lower electronic states, and on the coarse mesh, in our DFT code, 9 runs (107 to 108 atoms): 23 to 43 s each on one H100.", "single points in PBEsol, RPBE, optB86b-vdW, in our DFT code, 4 runs (107 to 108 atoms): 11 to 79 s each on one H100.", "relaxations of a reference crystal or molecule in each functional, in our DFT code, 8 runs (1 to 2 atoms): 5 to 22 s each on 8 vCPUs (AMD EPYC, Intel Xeon).", "a search for forms and paths with the learned potential PET-OMat-S 1.0, which only proposes structures (107 atoms): 867 s on 8 vCPUs (AMD EPYC).", "a stretch of the search for the lowest path, which is many r²SCAN relaxations and elastic bands, in our DFT code (107 atoms): 363 s on one H100.", "a search for single sites' forms with the learned potential PET-OMat-S 1.0, which only proposes structures, 2 runs (107 to 108 atoms): 35 to 127 s each on 4 vCPUs (AMD EPYC, Intel Xeon).", "r²SCAN relaxations of one site, in our DFT code, 2 runs (107 to 108 atoms): 117 to 232 s each on 8 vCPUs (AMD EPYC, AMD EPYC 9755)."]}